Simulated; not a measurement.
{"material": "A free film of polar orthorhombic (Pca2₁) ZrO2 with (110) faces, 8 layers of cations thick, in a 1×2 cell, at its crystal's own lattice, bare", "series": ["A free film of polar orthorhombic (Pca2₁) ZrO2 with (110) faces, 8 layers of cations thick, at its crystal's own lattice, bare. What changes is the cell, in which a larger one allows more reconstructions.", "A free film of a compound in the phase polar orthorhombic (Pca2₁) with (110) faces, 8 layers of cations thick, in a 1×2 cell, at its crystal's own lattice, bare. What changes is the compound."], "method": "Plane-wave PAW DFT in VASP 6.6.1, with static nuclei and a 600 eV cutoff, on a neutral periodic film of Zr32O64 with 14 Å of vacuum and a dipole correction. It was cut from the crystal's r²SCAN+rVV10 structure (indexed on a cell of 5.273, 5.062 and 5.085 Å at 90.0°, 90.0° and 90.0°), with a face of 5.085 × 14.619 Å at 90.0°. Energies are on a 2×1 k-mesh that is shifted off Γ. Levels are on a 2×1 one with Γ, which can miss a band's edge, and so are HSE06's energies, as differences from r²SCAN+rVV10's. One-shot HSE06 is HSE06's energy and levels on r²SCAN+rVV10's orbitals, without self-consistency. There is no vibrational energy, substrate or electrode. The learned potential PET-MAD, with an electrostatic term of ours, relaxed 362 arrangements of a face on 1 cut between the layers of cations, with the inside held, and then 22 whole films. With its steps, r²SCAN+rVV10 relaxed 2 structures, and this is the lowest that keeps the phase. The others ended +0.32 eV from it. No larger cell was searched, and no other phase unless the film fell into it. Every atom was free, with no symmetry. The other functionals' values are single points on that structure and on its crystal's. By our own marks, a film keeps its phase if at most a twentieth of its middle layers' bonds break, as few are new, and as vectors they lie within 0.35 Å of the crystal's on average. A bond that moves by over 1.2 Å counts as broken.", "known_errors": ["r²SCAN+rVV10's bare surface energies, as means over Wulff shapes, against 17 measured on oxides, nearly all by calorimetry on powders: 28% off on average (our mark is 25%), and 7 are too large in size; the changes between them are 79% off (mark 50%), and 37 of 49 go the right way. This missed our marks. The measurements disagree too: monoclinic ZrO2 has 3.45 J/m² by its heat of solution (Radha et al., 2009), and 1.93 by that of adsorbing water (Drazin and Castro, 2015).", "r²SCAN+rVV10's shifts of the outer atoms, against 18 from diffraction on TiO2, Al2O3, MgO and ZnO: 64% off on average (our mark is 40%), and 12 are too large in size; 16 of 18 have the right sign. This missed our marks.", "The crystals' ionisation energies in HSE06, one-shot or self-consistent, against 9 from photoemission on oxides and GaN: 7% off on average (our mark is 10%), and 3 are too large in size; the changes between them are 71% off (mark 50%), and 24 of 27 go the right way. This missed our marks.", "A search with twice the effort, from another seed, found a lower form, by over 0.02 J/m², in 0 of 40 bare films that keep their phase. The largest gain was 0.00 J/m², or 0% of their mean surface energy.", "The records give the forms so found, but a film with no such start may have missed as much.", "In PBEsol, Quantum ESPRESSO's energies for each area differ from VASP's by 1.1% on average, in 82 of our bare films.", "On average over the 319 of our bare ZrO2 films that had both, one-shot HSE06 differs from self-consistent HSE06 by 0.2% in the energy for each area, +0.05 eV (+0.6%) in the ionisation energy and +0.12 eV (+2.4%) in the gap."], "thickness_at_the_crystal's_density_nm": 1.46, "r²SCAN+rVV10_phase": "Of the 156 bonds that its middle has as cut, it has broken 0, and it has made 0 new. As vectors they lie 0.08 Å from the crystal's. The coordination there is 6.8. So it keeps its phase.", "energies": {"about": "The film's energy over that of its crystal, for the area of its two faces, so it's their mean.", "surface_energy_J_per_m2": {"r²SCAN+rVV10": 1.885, "r²SCAN": 1.653, "PBEsol": 1.526, "LDA": 1.721, "one-shot HSE06": 1.531, "spread_as_percent_of_the_main_value": 19}, "the_compound's_usual_phase": "monoclinic (P2₁/c)", "the_film's_energy_over_that_phase's_crystal_meV_per_cation": {"r²SCAN+rVV10": 581.2, "r²SCAN": 529.4, "PBEsol": 494.8, "LDA": 539.3, "one-shot HSE06": 506.4}, "its_own_crystal's_part_of_that_meV_per_cation": {"r²SCAN+rVV10": 34.8, "r²SCAN": 50.0, "PBEsol": 52.3, "LDA": 40.1, "one-shot HSE06": 62.4}}, "r²SCAN+rVV10_stress": {"about": "The film's stress beyond its crystal's, as the mean of its two faces. It's positive where a face would shrink, and x is along the cell's first axis.", "surface_stress_N_per_m": {"xx": -2.31, "yy": 0.76, "xy": 0.0}}, "r²SCAN+rVV10_polarisation": {"cations'_mean_shift_against_the_anions_along_x_y_and_the_normal_A": {"in_the_crystal": [-0.289, 0.0, 0.0], "in_the_film's_middle": [-0.283, 0.0, 0.0]}, "about_that_shift": "The film's is the crystal's, plus the mean change in each middle cation's offset from the centre of the 8 anions that are its nearest in the unstrained crystal.", "that_shift_in_the_middle_along_the_crystal's_as_percent_of_it": 98}, "levels_eV": {"the_top's_vacuum_over_the_bottom's": {"r²SCAN+rVV10": 0.0, "r²SCAN": 0.0, "PBEsol": 0.0, "LDA": 0.0}, "about_the_edges": "Against the vacuum beside each face. The film's own edges are its last filled and first empty levels, wherever in the film they lie. The crystal's edges are those of the bulk, placed by the mean potential at the middle layers' cations, so they leave out surface states and confinement.", "the_film's_own_edges": {"r²SCAN+rVV10": {"top": {"ionisation_energy": 5.83, "electron_affinity": 1.84}, "bottom": {"ionisation_energy": 5.83, "electron_affinity": 1.84}, "gap": 3.99}, "one-shot HSE06": {"top": {"ionisation_energy": 6.58, "electron_affinity": 1.4}, "bottom": {"ionisation_energy": 6.58, "electron_affinity": 1.4}, "gap": 5.18}}, "the_crystal's_edges": {"r²SCAN+rVV10": {"top": {"ionisation_energy": 6.11, "electron_affinity": 1.72}, "bottom": {"ionisation_energy": 6.11, "electron_affinity": 1.72}, "gap": 4.38}, "one-shot HSE06": {"top": {"ionisation_energy": 6.85, "electron_affinity": 1.24}, "bottom": {"ionisation_energy": 6.85, "electron_affinity": 1.24}, "gap": 5.61}}}, "r²SCAN+rVV10_structure": {"about": "Coordinations are Hoppe's effective ones, with their weighted bond lengths. An anion's charge is Bader's, with its hydrogens'. A face's anions are those down to 1.2 Å under its outer layer of cations.", "space_group_within_0.05_A": "P2_1", "its_cut_leaves_two_like_faces": true, "the_crystal": {"coordination": 6.8, "bond_A": 2.148, "bader_charge_e": 2.68, "anions": ["8 O on 3 cations at 2.12 Å, -1.33 e", "8 O on 4 cations at 2.19 Å, -1.35 e"]}, "layers_of_cations_from_the_top": {"coordination": [5.2, 6.6, 6.8, 6.8, 6.8, 6.8, 6.6, 5.2], "bond_A": [2.075, 2.143, 2.144, 2.148, 2.148, 2.144, 2.143, 2.075], "bader_charge_e": [2.59, 2.67, 2.68, 2.68, 2.68, 2.68, 2.67, 2.59]}, "spacings_between_them_A": [1.324, 2.215, 1.51, 2.123, 1.51, 2.215, 1.324], "their_changes_from_the_crystal's_percent": [-17.3, 8.0, -5.7, 3.5, -5.7, 8.0, -17.3], "each_face's_anions_and_any_foreign_ones_inside": {"top": ["2 O on 2 cations at 2.01 Å, -1.26 e", "8 O on 3 cations at 2.12 Å, -1.32 e"], "bottom": ["2 O on 2 cations at 2.01 Å, -1.26 e", "8 O on 3 cations at 2.12 Å, -1.32 e"]}, "cell_A": [[5.085, 0.0, 0.0], [0.0, 14.619, 0.0], [0.0, 0.0, 27.1]], "fractional_positions": {"O": "0.5063 0.7621 0.7422; 0.5063 0.2621 0.7422; 0.0678 0.0627 0.7410; 0.0678 0.5627 0.7410; 0.9887 0.7542 0.7349; 0.9887 0.2542 0.7349; 0.5759 0.5017 0.7222; 0.5759 0.0017 0.7222; 0.0959 0.8983 0.6926; 0.0959 0.3983 0.6926; 0.4944 0.6470 0.6647; 0.4944 0.1470 0.6647; 0.5959 0.8438 0.6605; 0.5958 0.3438 0.6604; 0.9904 0.6422 0.6601; 0.9904 0.1422 0.6601; 0.4955 0.0005 0.6093; 0.4955 0.5005 0.6093; 0.1047 0.8033 0.6078; 0.1047 0.3033 0.6078; 0.9947 0.9931 0.6042; 0.9947 0.4931 0.6042; 0.6058 0.7433 0.5761; 0.6058 0.2433 0.5761; 0.1064 0.6395 0.5591; 0.1064 0.1395 0.5591; 0.4961 0.8903 0.5299; 0.4961 0.3903 0.5299; 0.6055 0.0788 0.5270; 0.6055 0.5788 0.5270; 0.9963 0.8817 0.5260; 0.9963 0.3817 0.5260; 0.4963 0.7408 0.4740; 0.4963 0.2408 0.4740; 0.1054 0.0436 0.4730; 0.1054 0.5436 0.4730; 0.9961 0.2322 0.4701; 0.9961 0.7322 0.4701; 0.6063 0.9829 0.4409; 0.6063 0.4829 0.4409; 0.1057 0.8792 0.4238; 0.1057 0.3792 0.4238; 0.4946 0.6293 0.3958; 0.4946 0.1293 0.3958; 0.6045 0.8192 0.3922; 0.6045 0.3192 0.3922; 0.9954 0.6219 0.3907; 0.9954 0.1219 0.3907; 0.4903 0.4803 0.3399; 0.4903 0.9803 0.3399; 0.0956 0.7786 0.3395; 0.0956 0.2786 0.3395; 0.9942 0.4755 0.3353; 0.9942 0.9755 0.3353; 0.5957 0.7242 0.3074; 0.5957 0.2242 0.3074; 0.0756 0.6208 0.2778; 0.0756 0.1208 0.2778; 0.4884 0.8683 0.2651; 0.4884 0.3683 0.2651; 0.5675 0.5598 0.2590; 0.5675 0.0598 0.2590; 0.0061 0.3605 0.2578; 0.0061 0.8605 0.2578", "Zr": "0.7403 0.8706 0.7261; 0.7403 0.3706 0.7261; 0.7589 0.6396 0.7249; 0.7589 0.1396 0.7249; 0.2451 0.2629 0.6770; 0.2451 0.7629 0.6770; 0.2401 0.0245 0.6762; 0.2401 0.5245 0.6762; 0.7398 0.6173 0.5978; 0.7398 0.1173 0.5978; 0.7482 0.8793 0.5920; 0.7482 0.3793 0.5920; 0.2448 0.5053 0.5414; 0.2448 0.0053 0.5414; 0.2440 0.7635 0.5370; 0.2440 0.2635 0.5370; 0.7439 0.8590 0.4630; 0.7439 0.3590 0.4630; 0.7448 0.1171 0.4586; 0.7448 0.6171 0.4586; 0.2481 0.7431 0.4080; 0.2481 0.2431 0.4080; 0.2397 0.0051 0.4023; 0.2397 0.5051 0.4023; 0.7399 0.0980 0.3238; 0.7399 0.5980 0.3238; 0.7449 0.3596 0.3230; 0.7449 0.8596 0.3230; 0.2587 0.4829 0.2751; 0.2587 0.9829 0.2751; 0.2401 0.2519 0.2739; 0.2401 0.7519 0.2739"}}, "run_times": ["a crystal's r²SCAN+rVV10 relaxation in VASP, with steps from PET-MAD, 2 runs (12 atoms): 274 to 1,361 s each on 16 vCPUs (AMD EPYC).", "a search of the faces with the learned potential PET-MAD, 4 runs (48 to 96 atoms): 100 to 417 s each on 16 vCPUs (AMD EPYC, Intel Xeon).", "a film's r²SCAN+rVV10 relaxation in VASP, with steps from PET-MAD (48 atoms): 347 s on 16 vCPUs (AMD EPYC).", "a film's r²SCAN+rVV10 relaxation in VASP, with steps from PET-MAD, 2 runs (96 atoms): 999 to 1,099 s each on 32 vCPUs (AMD EPYC, Intel Xeon).", "relaxations with the learned potential PET-MAD, 3 runs (48 atoms): 34 to 105 s each on 8 vCPUs (AMD EPYC, Intel Xeon).", "a film's single points in VASP, in r²SCAN+rVV10, r²SCAN, PBEsol and the LDA, with Bader's charges by critic2 (96 atoms): 2,927 s on 32 vCPUs (Intel Xeon).", "a film's one-shot HSE06 single point in VASP, after one in r²SCAN+rVV10 (96 atoms): 2,154 s on 32 vCPUs (Intel Xeon).", "a crystal's single points in VASP, in r²SCAN+rVV10, r²SCAN, PBEsol and the LDA, with Bader's charges by critic2, 3 runs (12 to 24 atoms): 179 to 355 s each on 16 vCPUs (AMD EPYC).", "a crystal's one-shot HSE06 single point in VASP, after one in r²SCAN+rVV10 (24 atoms): 248 s on 16 vCPUs (AMD EPYC).", "a crystal's one-shot HSE06 single point in VASP, after one in r²SCAN+rVV10, 2 runs (12 atoms): 171 to 197 s each on 8 vCPUs (AMD EPYC)."]}